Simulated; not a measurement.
{"formula": "Cu2HgGeS4", "space_group": "Pmn2_1", "property": "doping limits", "method": {"name": "r²SCAN supercells of the charged native defects, at one k-point, corrected for their size, and set against HSE06's band edges", "program": "VASP 6.6.1, with our DFT code for the band edges and the permittivity, and pydefect 0.10.1 for the correction", "known_error": "Where two crystals' limits differed by 0.75 eV or more, the one with the lower value had reached the higher measured carrier density in 26 of 26 p-type pairs, mostly against three oxides, and 36 of 47 n-type ones, and in wide gaps the limits can be too hopeful by 0.7 eV or more."}, "notes": ["The limits are from vacancies of Cu, Hg, Ge and S; interstitial Cu, Hg, Ge and S; the antisites S on Cu, S on Hg, S on Ge, Cu on S, Hg on S, Hg on Cu, Ge on Cu, Ge on Hg, Cu on Hg, Cu on Ge, Hg on Ge and Ge on S. Net charges are in brackets, with any spin. With its electrons paired, each is taken at its usual charges, or, if it has none, at growing charges of both signs, up to one that is too great for it, and beyond 4 only as far as its ions' full charges lead. Unpaired electrons are tried where one of those states has a level for them. A listed state needn't be the defect's stable one anywhere in the gap, and at a high charge may include carriers that the host traps beside it. The supercell has 64 atoms, and its images lie 11.9 Å apart. There, at one mean-value k-point, away from Γ, VASP relaxed 107 defect structures with PBEsol, and then, with r²SCAN, each defect's best at each charge that it held. A relaxation stops, often at its first step in the second functional, once it is predicted to gain under 4 meV more in the first or 8 meV in the second, and that gain is counted. One that runs out of steps may have up to 50 meV left. The size correction (after Kumagai and Oba) uses a static permittivity of 11.6 to 15.2 by axis, from our DFT code's perturbation theory with r²SCAN. That functional gives this crystal a direct gap of only 0.36 eV, so the permittivity is a rough one, from a coarse k-mesh that avoids the points of high symmetry.", "A limit is the Fermi level at which the first of these native defects costs nothing, and says nothing of whether a dopant dissolves or is shallow.", "The remaining notes are on the crystal's structure and ground state.", "r²SCAN puts Cu's and Ag's filled d levels too high, so such a compound's gap is typically 0.6 to 1.1 eV too narrow, and can close."], "caution": "Some of these results are doubtful; see the notes after them.", "structure": {"cell": {"a": 7.704, "b": 6.544, "c": 6.316}, "sites": [["Cu", "4b", 0.2495, 0.1698, 0], ["Hg", "2a", 0, 0.3448, 0.4947], ["Ge", "2a", 0, 0.6776, 0.0033], ["S", "2a", 0, 0.3432, 0.091], ["S", "2a", 0, 0.7088, 0.6479], ["S", "4b", 0.2297, 0.8446, 0.1382]], "relaxed_in": "r²SCAN", "starting_structure": "a calculated one from the Materials Project"}, "values": {"host_band_gap_eV": 1.19, "p_type_limit_above_valence_band_eV": 0.16, "n_type_limit_below_conduction_band_eV": 0.34, "growth_for_these_limits": "the only one that competing phases leave"}, "ground_state": {"method": "r²SCAN", "program": "our DFT code", "energy_above_hull_meV_per_atom": 1, "magnetic_order": "none"}, "notes_on_the_results": {"notes": ["Aligned by the mean electrostatic potential, HSE06's valence-band top lies 0.65 eV below r²SCAN's, and its conduction-band bottom 0.16 eV above r²SCAN's, whose gap is 0.38 eV with the supercell's settings. These values leave out spin–orbit coupling, which narrows the ground state's gap by 0.02 eV. The chemical potentials are bounded by the crystal's competing phases, calculated in our DFT code with r²SCAN at 0 K. Any lower form of its own formula is ignored. These energies put the crystal 1 meV per atom above its competing phases of other formulas, which is within the functional's error, so it is taken as level with them, which narrows the chemical potentials' range or fixes them.", "p-type limit: 0.16 eV, counted from the valence-band top into the gap. With the Fermi level there, Hg on Cu (+) costs nothing. By HSE06's edges that is too near the edge to tell whether p-type doping is hindered. This is with chemical potentials, counted from the elements at 0 K, of −0.43 eV for Cu, 0.00 eV for Hg, −0.25 eV for Ge and −0.48 eV for S, in equilibrium with elemental Hg, solid GeS₂ from the Materials Project, solid HgS from the Materials Project and solid Cu₅Ge₂S₇ (structure by analogy). The limit depends on how stable solid Cu₅Ge₂S₇ really is, for which only a predicted structure was used.", "In that growth, with the Fermi level at the valence-band top, the formation energies, in the order in which the donors would pin it, are −0.16 eV for Hg on Cu (+), 0.43 eV for Ge on Cu (3+), 0.70 eV for Ge on Cu (2+, spin 1/2), 1.24 eV for interstitial Hg (2+), 0.68 eV for interstitial Cu (+), 1.49 eV for interstitial Ge (2+), 1.50 eV for Hg on S (2+), 0.91 eV for Ge on Cu (+), 1.39 eV for Hg on S (+, spin 1/2), 1.93 eV for interstitial Ge (+, spin 1/2), 1.95 eV for interstitial Hg (+, spin 1/2), 2.12 eV for S on Cu (+) and 2.82 eV for Cu on S (+). Where a defect costs more at a greater charge, by these energies it never takes that charge with the Fermi level in the gap. Hg on Cu (+) has 4 S at 2.52 to 2.58 Å, where Cu had 4 S at 2.30 Å.", "n-type limit: 0.34 eV, counted from the conduction-band bottom into the gap. With the Fermi level there, the Cu vacancy (−) costs nothing. This is in the same growth. The limit depends on how stable solid Cu₅Ge₂S₇ really is, for which only a predicted structure was used.", "In that growth, with the Fermi level at the conduction-band bottom, the formation energies, in the order in which the acceptors would pin it, are −0.34 eV for the Cu vacancy (−), −0.26 eV for Cu on Hg (−), −0.06 eV for the Hg vacancy (2−), 0.83 eV for Cu on Ge (2−, spin 1/2), 1.28 eV for Cu on Ge (3−), 0.90 eV for Hg on Ge (2−), 1.02 eV for the S vacancy (2−), 2.68 eV for the Ge vacancy (4−), 2.21 eV for the Ge vacancy (3−, spin 1/2), 2.77 eV for Cu on S (3−), 3.94 eV for Hg on S (4−), 3.34 eV for Hg on S (3−, spin 1/2), 2.24 eV for Hg on S (2−), 2.41 eV for Cu on S (2−, spin 1/2), 2.42 eV for Ge on S (2−), 2.92 eV for interstitial S (2−), 1.59 eV for the S vacancy (−, spin 1/2), 1.74 eV for Hg on Ge (−, spin 1/2), 1.74 eV for Ge on S (−, spin 1/2), 1.96 eV for Cu on S (−), 2.04 eV for Hg on S (−, spin 1/2) and 2.71 eV for interstitial S (−, spin 1/2). Where a defect costs more at a greater charge, by these energies it never takes that charge with the Fermi level in the gap. Around the Cu vacancy (−), its 4 nearest S (at first 2.30 Å away) move about 0.05 Å inwards.", "The S vacancy (2+), the S vacancy (+), interstitial Ge (4+), interstitial Ge (3+), S on Cu (3+), S on Cu (2+), S on Hg (4+), S on Hg (2+), S on Hg (3+), S on Hg (+), S on Ge (2+), S on Ge (+), Cu on S (3+), Cu on S (2+), Hg on S (4+), Hg on S (3+), Ge on Hg (2+) and Ge on Hg (+) are left out, since each doesn't hold that charge here, and takes electrons from the valence band or from distant atoms. Whether a defect holds a charge was tested only in PBEsol or r²SCAN, so a state that is left out might be held with the Fermi level between r²SCAN's band edge and HSE06's. The p-type limit lies beyond r²SCAN's own band edge, so such a state could pin the Fermi level sooner. A hole or an electron in a wide orbital that is made of a band's own states is taken to move with that band's edge from r²SCAN to HSE06. The formation energies above include that change, which is 1.30 eV for Cu on S (+), 1.30 eV for Hg on S (2+), 0.65 eV for Hg on S (+, spin 1/2), 0.65 eV for the S vacancy (−, spin 1/2), 0.16 eV for Hg on S (−, spin 1/2), 0.16 eV for Hg on S (3−, spin 1/2), 0.65 eV for Hg on Ge (−, spin 1/2) and 0.31 eV for Ge on S (2−).", "Another form of this crystal is 2 meV per atom lower, so this one may be unstable to a distortion that this supercell can't hold."]}, "run_times": {"this_property": ["Our DFT code, r²SCAN single point (16 atoms, 36 k-points): 14 s on 4 vCPUs (AMD EPYC).", "Our DFT code, HSE06 single point with band energies (16 atoms, 54 k-points, bands at 1 k-point): 3.7 min on 16 vCPUs (AMD EPYC).", "Our DFT code, r²SCAN single point with band energies (16 atoms, 64 k-points, bands at 4 k-points): 24 s on 4 vCPUs (AMD EPYC).", "Our DFT code, r²SCAN DFPT permittivity and Born charges with their ground state (16 atoms, 36 k-points): 5.1 min on 16 vCPUs (AMD EPYC).", "Our DFT code, r²SCAN DFPT Γ-point phonons with their ground state (16 atoms, 36 k-points): 39 min on 16 vCPUs (AMD EPYC).", "pydefect, finite-size charge corrections, 142 runs: 1 to 4 s each on 4 vCPUs, summing to 5.2 min.", "Its runs, timed or not, include those on the perfect crystal, and any on an element, but not those behind its hull of competing phases."]}}